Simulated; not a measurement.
{"formula": "Cs4Rb3NaCl8", "space_group": "R-3m", "property": "Bader charges", "method": {"name": "r²SCAN+rVV10, with Bader's analysis of the density", "program": "our DFT code", "known_error": "In our tests on over 100 crystals, our DFT code's and VASP's mean charges of an element differed by 0.01 e in the median, and by about 0.3 e at most, in perchlorates, where our DFT code's match a calculation with all the electrons."}, "notes": ["A Bader charge is not an oxidation state: in a salt it's usually smaller, and in an alloy it also counts how the atoms share the space.", "Our own script averages the atoms' charges, and gives any maximum of the density on a bond between two like atoms of a non-metal or metalloid to those atoms.", "The remaining notes are on the crystal's structure and ground state.", "The gap of a halide in r²SCAN+rVV10 is typically 25 to 35% too narrow, by our tests."], "values": {"mean_charges_e": {"Cs": 0.85, "Rb": 0.85, "Na": 0.91, "Cl": -0.86}, "mean_basin_volumes_Å3": {"Cs": 39.3, "Rb": 28.4, "Na": 11.3, "Cl": 39.7}}, "structure": {"cell": {"a": 9.315, "c": 23.244}, "sites": [["Cs", "3a", 0, 0, 0], ["Cs", "9e", 0.5, 0, 0], ["Rb", "9d", 0.5, 0, 0.5], ["Na", "3b", 0, 0, 0.5], ["Cl", "6c", 0, 0, 0.2442], ["Cl", "18h", 0.1576, 0.8424, 0.5736]], "relaxed_in": "r²SCAN+rVV10", "starting_structure": "a calculated one from the Alexandria database"}, "ground_state": {"method": "r²SCAN+rVV10", "program": "our DFT code", "energy_above_hull_meV_per_atom": 53, "magnetic_order": "none"}, "run_times": {"this_property": ["Our DFT code, r²SCAN+rVV10 single point with Bader charges (16 atoms, 4×4×4 k-mesh): 41 s on 4 vCPUs (Intel Xeon)."]}}